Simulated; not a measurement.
{"formula": "MgZnS2", "space_group": "Pmn2_1", "property": "spin–orbit splittings at the band edges", "method": {"name": "r²SCAN with spin–orbit coupling", "program": "dft", "known_error": "In our tests on 11 semiconductors with no atom heavier than tellurium, r²SCAN's split-off energies were typically 5% under the measured ones (in Carrier and Wei, arXiv:cond-mat/0403409), while its gaps are usually too narrow, and its spin splittings have had only one test against measurement (Sakano et al., arXiv:1205.3005)."}, "notes": ["The bands, and so the gap, were made self-consistent with spin–orbit coupling, with no atom moved.", "The remaining notes are on the crystal's structure and ground state.", "The gap in r²SCAN is typically 20 to 30% too narrow, by our tests."], "values": {"r²SCAN_gap_without_the_coupling_eV": 3.32, "r²SCAN_gap_with_the_coupling_eV": 3.31, "valence_top_at": "Γ", "conduction_bottom_at": "Γ", "valence_split_off_energy_eV": 0.064, "valence_spin_splitting_meV": 0, "valence_spin_splitting_coefficient_α_eV_Å": 0.05, "conduction_spin_splitting_meV": 0, "conduction_spin_splitting_coefficient_α_eV_Å": "under 0.05"}, "structure": {"cell": {"a": 3.906, "b": 6.812, "c": 6.344}, "sites": [["Mg", "2a", 0, 0.0871, 0], ["Zn", "2a", 0, 0.4197, 0.4992], ["S", "2a", 0, 0.0943, 0.6158], ["S", "2a", 0, 0.427, 0.1282]], "relaxed_in": "r²SCAN", "starting_structure": "a calculated one from the Alexandria database"}, "ground_state": {"method": "r²SCAN", "program": "dft", "energy_above_hull_meV_per_atom": 26, "magnetic_order": "none"}, "notes_on_the_results": {"notes": ["Without the coupling, the valence edge at Γ has three levels within 68 meV. With it, the second pair of levels there lies 27 meV lower than the first, and the third 100 meV lower. That fits one threefold level which the crystal field has split, with a split-off energy of 64 meV, though the levels' orbitals weren't examined.", "Without the coupling, the conduction edge isn't a threefold level that lies clear of the other bands, so it gets no split-off energy.", "Spins at the valence edge: the band's two branches lie within 1 meV of each other. Near Γ they part by 2αk, with a linear coefficient α of 0.05 eV Å along [1 0 0] and next to nothing across it. The spins keep mostly to one axis, along [0 1 0]. Their component along it makes up 99% of their squared length, with each direction of k weighted by its splitting squared. Rashba's pattern makes up 43% of the spins' squared length, with the same weights.", "Spins at the conduction edge: the band's two branches lie within 1 meV of each other. Near Γ they have no splitting that is linear in k, or one with a coefficient under 0.05 eV Å. The fit gives about 0.005, which is too small to be resolved here."]}, "run_times": {"this_property": ["r²SCAN+SOC single point with band energies (8 atoms, 54 k-points, with a search for the band edges over many further k-points): 22 s on 16 vCPUs (AMD EPYC)."]}}